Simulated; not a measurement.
{"formula": "CrMn6GaN2", "space_group": "P4/mmm", "property": "Bader charges", "method": {"name": "r²SCAN, with Bader's analysis of the density", "program": "our DFT code", "known_error": "In our tests on over 100 crystals, our DFT code's and VASP's mean charges of an element differed by 0.01 e in the median, and by about 0.3 e at most, in perchlorates, where our DFT code's match a calculation with all the electrons."}, "notes": ["Sites are numbered by element in the order of the structure's list, and are given only where an element's atoms differ by 0.05 e or more.", "A Bader charge is not an oxidation state: in a salt it's usually smaller, and in an alloy it also counts how the atoms share the space.", "Our own script averages the atoms' charges, and gives any maximum of the density on a bond between two like atoms of a non-metal or metalloid to those atoms.", "Electrons between the atoms, as in an electride, count as an atom's unless the density has a maximum there.", "The remaining notes are on the crystal's structure and ground state.", "r²SCAN can give a metal moments that are too large, or that the real one lacks, and can choose the wrong order.", "r²SCAN's large moments on Mn made several metals' volumes over 5% too large in our tests."], "values": {"mean_charges_e": {"Cr": 0.15, "Mn": 0.64, "Ga": -0.62, "N": -1.67}, "charges_of_unlike_sites_e": {"Mn1": 0.54, "Mn2": 0.7, "Mn3": 0.65}, "mean_basin_volumes_Å3": {"Cr": 15.3, "Mn": 12.1, "Ga": 18.4, "N": 9.7}}, "structure": {"cell": {"a": 4.011, "c": 7.814}, "sites": [["Cr", "1a", 0, 0, 0], ["Mn", "1c", 0.5, 0.5, 0], ["Mn", "1d", 0.5, 0.5, 0.5], ["Mn", "4i", 0, 0.5, 0.252], ["Ga", "1b", 0, 0, 0.5], ["N", "2h", 0.5, 0.5, 0.2523]], "relaxed_in": "r²SCAN", "starting_structure": "a calculated one, made by putting other elements into a structure from the Materials Project or the Crystallography Open Database and relaxing it with the learned potential PET-OMat"}, "ground_state": {"method": "r²SCAN", "program": "our DFT code", "energy_above_hull_meV_per_atom": 7, "magnetic_order": "ferrimagnetic"}, "run_times": {"this_property": ["Our DFT code, r²SCAN single point with Bader charges (10 atoms, 720 k-points, spin-polarised): 82 s on 4 vCPUs (AMD EPYC)."]}}